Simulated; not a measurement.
{"formula": "SrPdGeO5", "space_group": "C2/c", "property": "elastic stiffness", "method": {"name": "r²SCAN, from the stresses under small strains with the atoms relaxed, at 0 K", "program": "dft", "known_error": "In our tests of r²SCAN on semiconductors and insulators without moments, the bulk modulus was typically 6% from the measured one (167 crystals), and the shear modulus 4%, mostly too high (57). The strained cells have tetrahedra with Blöchl's correction."}, "caution": "Some of these results are doubtful; see the notes after them.", "values": {"bulk_modulus_GPa": null, "shear_modulus_GPa": null, "young_modulus_GPa": null, "poisson_ratio": null, "elastically_stable": null, "elastic_constants_GPa": null, "density_g_per_cm3": 5.63}, "structure": {"cell": {"a": 6.778, "b": 9.181, "c": 7.251, "beta": 115.08}, "sites": [["Sr", "4e", 0, 0.3393, 0.25], ["Pd", "4a", 0, 0, 0], ["Ge", "4e", 0, 0.6945, 0.25], ["O", "4e", 0, 0.0812, 0.25], ["O", "8f", 0.1043, 0.2027, 0.6073], ["O", "8f", 0.1908, 0.4269, 0.9285]], "relaxed_in": "r²SCAN", "starting_structure": "a calculated one from the Alexandria database"}, "ground_state": {"method": "r²SCAN", "program": "dft", "energy_above_hull_meV_per_atom": 32, "magnetic_order": "none"}, "notes_on_the_results": {"notes": ["A strain of about 1% moves atoms by up to 0.37 Å, too far for the stresses to be taken as linear in it, so there are no reliable elastic constants. The crystal is very soft along that motion, or unstable. Atoms of the site O1, counting that element's sites in the structure's order, move furthest, one of them roughly along [201], under the strain ε₂ = −1%, ε₄ = +1.5% (x along a and y in the plane of a and b).", "A linear fit to the stresses all the same gives, in GPa, C₁₁ = 185, C₁₂ = 61.3, C₁₃ = 56.8, C₂₂ = 226, C₂₃ = 77.4, C₃₃ = 189, C₄₄ = −102, C₅₅ = 71.7, C₆₆ = −1.5, C₁₅ = 50.8, C₂₅ = 10.0, C₃₅ = −21.1, C₄₆ = 107 (atoms relaxed under strains of about 1%, x along a and y in the plane of a and b). By those the crystal would be mechanically unstable, but such a fit can't show that it is. These numbers may be far off, and don't count as results.", "The remaining notes are on the crystal's structure and ground state.", "In r²SCAN, a gap as narrow as this crystal's is often half the real one, or less."]}, "run_times": {"this_property": ["r²SCAN relaxation in a fixed cell for the elastic constants, 8 runs (16 atoms, 1,440 k-points): from 37 s (5 steps) to 75 s (8 steps) on 16 vCPUs (AMD EPYC), summing to 7.7 min."]}}